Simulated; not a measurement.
{"material": "amorphous SiO₂/largely crystalline HfO₂ with an oxide layer of 50% Mo and 50% Yb", "family": "dipole layers between amorphous silica and largely crystalline hafnia", "design": {"dopant": "Yb", "codopant": "Mo", "share": 50}, "added_cations_1e14_per_cm2": {"Mo": 3.63, "Yb": 3.63}, "method": "Learned potentials made this structure. NEP89 quenched the two films, and PET-MAD relaxed them, and then, with every mass set to 25 u, melted the middle of the stack at 5000 K, held it at 3200 K for 4.5 ps, cooled it to 1400 K in 9 ps and then to 100 K, and relaxed it. r²SCAN in VASP at 420 eV (PAW, Γ point, dipole correction) then relaxed it for up to 12 steps, towards 0.12 eV/Å. Atoms tagged 0 stayed where the potentials put them, and those tagged 2 moved as one body. A threshold shift is the vacuum step of a blank, which is the same stack with a layer of HfO₂, less this stack's. The learned potential is poor for open 4f shells, so it melted Lu in place of Yb, and only the DFT relaxation tells the two apart. There Yb is trivalent, with its 4f electrons held in the core, so their levels are left out of the gap. Our DFT code has no PAW file of Eu, Gd or Yb with 4f in the core, so VASP calculated these cells. The undoped ones are our DFT code's.", "check_against_measurements": "This method missed its check: for six elements, differences between mean shifts were 0.32 V off, where 0.25 was allowed and predicting no change gives 0.44. That supports a large change's direction, and not its size. The other quantities are unchecked. No measured shift was compared for Mo. No measured shift was compared for Yb.", "limits": "There is no silicon channel, gate metal or fixed charge, and the layer was put at the interface by hand. The potentials have no explicit long-range electrostatics. PET-MAD's energies favour large dipoles more than r²SCAN's do, so it probably exaggerates differences between layers. The slab's free faces can set its gap. The melt's height is fixed by an assumed volume for each oxide, which the added thickness mostly repeats.", "note": "This is one small glass. Its step scatters from glass to glass by 0.6 to 1.2 V, depending on the layer, so only the mean of many is a prediction. A state's shares are of its weight inside VASP's PAW spheres, and another division would give other shares.", "zero_of_the_shifts": "The blank only adds HfO₂ to HfO₂, which should shift nothing, yet its vacuum step lies 0.26 ± 0.05 V from that of the stack with no layer, for an unknown cause. So the zero of these shifts is unsure by about that much, and those from the blank were mostly more negative than the measured ones. This layer's mean shift is negative from the blank and positive from the stack with no layer, so the calculation doesn't show which way it moves a threshold.", "threshold_shift_of_all_cells_V": {"mean": -0.118, "standard_error": 0.078, "cells": 128, "mean_from_the_stack_with_no_layer": 0.147}, "r2SCAN": {"vacuum_step_hafnia_less_silica_eV": -1.4, "slab_gap_eV": 2.389, "highest_filled_state_shares": {"O": 0.95, "Si": 0.0, "Hf": 0.05, "Yb": 0.0, "Mo": 0.0}, "lowest_empty_state_shares": {"O": 0.25, "Si": 0.0, "Hf": 0.02, "Yb": 0.02, "Mo": 0.71}, "threshold_shift_V": -0.523, "largest_force_left_eV_per_angstrom": 0.157, "dopants": {"Mo": {"effective_coordination_number": 4.24, "oxygen_bond_angstrom": 1.804, "share_of_its_oxygens_on_Si": 0.18, "share_of_its_oxygens_on_Hf": 0.47}, "Yb": {"effective_coordination_number": 5.54, "oxygen_bond_angstrom": 2.193, "share_of_its_oxygens_on_Si": 0.1, "share_of_its_oxygens_on_Hf": 0.71}}, "Si_O_Si_bridges": 45, "oxygens_on_one_Si": 6, "O_O_bonds": 0}, "structure_from_the_learned_potentials": {"cell_angstrom": [10.5, 10.5, 30.0], "elements": "O O O O O Si O Si O O O O Si O Si O Si O Si O O O O Si O Si Si Si O Si O O O Si O Si Si O Si Si O O Si O O Si O Si O O O O O O O Si Si O O O O Si O O O O O O Si O O Si O O O O Hf O Hf Hf Hf Hf O O O O O O O Hf O O O O O O Hf O Hf Hf O O O O O O Hf O O O O Hf O Hf O O O Hf O Hf O O O O Hf O O O O O Hf Hf Hf O O Hf Hf O O Hf O Hf Hf Hf O O Yb Mo Yb Yb O O Mo O O Yb Mo O O O O O O Mo O O O O O O", "tags": "11101000101010011001111111101001000111111101001000110011101000000100001011211122222121222121112122121111212211212121222222112212221211111211211211111111111111111111111111", "positions_angstrom": [[4.146, 1.785, 10.465], [2.486, 7.764, 9.993], [5.828, 5.99, 11.677], [7.817, 4.798, 8.065], [7.556, 2.892, 18.807], [1.522, 1.25, 6.314], [5.402, 3.393, 7.808], [4.64, 0.647, 6.445], [6.025, 10.016, 13.194], [2.52, 8.545, 5.494], [4.304, 4.692, 9.82], [1.077, 5.396, 6.795], [4.446, 0.458, 9.56], [9.558, 6.74, 8.026], [8.636, 4.002, 6.909], [9.616, 0.932, 9.565], [2.203, 7.257, 11.512], [3.071, 0.876, 6.2], [10.462, 2.067, 8.668], [2.586, 8.164, 12.755], [0.206, 8.502, 14.3], [7.505, 6.677, 9.773], [4.109, 1.487, 13.207], [9.996, 5.695, 11.548], [9.885, 2.006, 11.914], [9.85, 9.695, 13.749], [6.538, 9.864, 11.647], [1.106, 8.886, 6.212], [9.625, 5.171, 10.057], [4.436, 5.568, 5.813], [0.708, 10.421, 5.751], [0.661, 2.966, 9.85], [4.964, 9.688, 5.812], [10.241, 6.297, 6.607], [1.336, 2.779, 5.709], [6.749, 9.344, 14.513], [4.467, 5.152, 11.358], [7.682, 0.472, 11.3], [3.676, 2.385, 11.905], [9.281, 0.691, 11.177], [3.096, 5.901, 11.717], [0.216, 4.396, 12.201], [2.011, 4.146, 6.341], [9.901, 9.983, 12.126], [1.316, 8.785, 7.838], [4.153, 4.334, 8.293], [2.068, 2.542, 11.996], [5.995, 3.208, 6.284], [0.04, 7.7, 5.829], [4.352, 5.691, 7.434], [0.602, 6.865, 11.582], [8.327, 9.654, 14.312], [7.597, 3.036, 6.178], [9.241, 5.176, 5.94], [3.02, 10.215, 9.383], [0.6, 2.991, 11.471], [7.222, 6.78, 11.365], [9.753, 3.099, 7.65], [7.113, 8.356, 11.641], [5.626, 4.54, 5.419], [3.855, 8.33, 7.733], [4.02, 8.399, 6.103], [4.667, 7.1, 5.367], [5.421, 1.825, 5.68], [1.115, 1.322, 7.859], [5.421, 10.041, 10.486], [2.792, 3.655, 7.694], [5.012, 0.698, 8.03], [2.661, 8.774, 8.755], [3.067, 4.83, 5.299], [4.479, 3.764, 12.186], [8.626, 5.834, 8.995], [0.421, 3.256, 15.594], [5.637, 5.586, 20.983], [2.187, 2.022, 24.7], [0.322, 7.979, 19.044], [3.979, 9.429, 20.539], [3.946, 0.111, 18.768], [7.436, 8.42, 24.273], [2.185, 5.834, 23.177], [0.436, 8.421, 24.275], [0.436, 3.17, 24.275], [7.437, 6.947, 22.885], [9.156, 0.335, 21.047], [0.436, 9.672, 22.69], [2.105, 2.992, 20.819], [0.437, 1.698, 22.885], [5.687, 7.275, 24.699], [0.437, 4.422, 22.692], [4.096, 3.932, 17.335], [9.184, 9.714, 24.646], [2.234, 8.344, 20.769], [2.126, 5.531, 20.942], [9.158, 8.309, 20.951], [9.185, 2.022, 24.698], [6.875, 5.038, 14.946], [3.937, 8.42, 24.276], [7.435, 1.697, 22.884], [4.454, 9.284, 17.078], [5.685, 5.834, 23.177], [7.508, 8.057, 19.022], [5.661, 3.089, 20.668], [4.031, 8.081, 18.865], [4.157, 6.09, 15.001], [2.186, 7.273, 24.701], [5.688, 8.25, 20.723], [5.685, 0.584, 23.174], [9.186, 7.273, 24.7], [5.634, 0.271, 21.008], [2.266, 0.349, 20.954], [3.934, 4.42, 22.694], [0.433, 9.38, 20.586], [7.436, 9.671, 22.689], [9.129, 6.93, 19.504], [3.934, 9.67, 22.691], [9.13, 4.492, 16.891], [2.184, 9.715, 24.649], [2.185, 0.585, 23.175], [0.436, 6.948, 22.886], [9.186, 0.585, 23.174], [5.686, 2.024, 24.699], [5.685, 4.466, 24.651], [0.005, 0.576, 14.527], [7.5, 5.59, 19.141], [7.436, 3.169, 24.275], [3.936, 1.698, 22.886], [0.392, 2.817, 18.927], [3.936, 6.946, 22.889], [7.434, 4.421, 22.692], [2.183, 4.464, 24.652], [7.401, 4.156, 20.537], [9.186, 5.834, 23.176], [7.407, 9.471, 20.573], [3.819, 3.312, 15.322], [6.452, 2.102, 14.852], [2.04, 1.544, 19.318], [3.897, 4.17, 20.612], [9.185, 4.463, 24.648], [9.158, 3.034, 20.803], [9.146, 1.555, 19.355], [5.686, 9.715, 24.648], [0.418, 4.145, 20.567], [5.784, 6.829, 19.228], [3.936, 3.169, 24.276], [3.995, 5.405, 18.947], [1.6, 1.176, 17.019], [5.718, 1.564, 19.164], [4.71, 1.819, 14.94], [7.235, 3.425, 16.591], [2.209, 6.892, 19.253], [5.633, 7.441, 17.062], [2.949, 8.528, 16.227], [0.221, 1.558, 16.037], [8.547, 6.188, 12.151], [0.362, 0.294, 19.16], [2.011, 7.596, 14.663], [5.8, 6.314, 15.523], [5.786, 4.975, 17.094], [9.241, 1.538, 17.002], [7.498, 0.311, 19.074], [9.296, 5.577, 21.027], [5.409, 2.365, 17.127], [2.1, 4.3, 17.257], [0.376, 4.819, 16.986], [6.485, 7.702, 14.484], [0.67, 6.183, 15.973], [3.935, 0.533, 15.84], [3.71, 2.79, 18.969], [0.269, 5.479, 18.788], [6.102, 9.797, 15.901]]}, "structure_after_r2SCAN": {"cell_angstrom": [10.5, 10.5, 30.0], "elements": "O O O O O Si O Si O O O O Si O Si O Si O Si O O O O Si O Si Si Si O Si O O O Si O Si Si O Si Si O O Si O O Si O Si O O O O O O O Si Si O O O O Si O O O O O O Si O O Si O O O O Hf O Hf Hf Hf Hf O O O O O O O Hf O O O O O O Hf O Hf Hf O O O O O O Hf O O O O Hf O Hf O O O Hf O Hf O O O O Hf O O O O O Hf Hf Hf O O Hf Hf O O Hf O Hf Hf Hf O O Yb Mo Yb Yb O O Mo O O Yb Mo O O O O O O Mo O O O O O O", "tags": "11101000101010011001111111101001000111111101001000110011101000000100001011211122222121222121112122121111212211212121222222112212221211111211211211111111111111111111111111", "positions_angstrom": [[4.046, 1.891, 10.315], [2.475, 7.71, 9.931], [5.809, 6.038, 11.654], [7.817, 4.798, 8.065], [7.508, 3.002, 18.384], [1.522, 1.25, 6.314], [5.402, 3.393, 7.808], [4.64, 0.647, 6.445], [6.046, 10.089, 13.157], [2.52, 8.545, 5.494], [4.279, 4.748, 9.808], [1.077, 5.396, 6.795], [4.394, 0.506, 9.531], [9.558, 6.74, 8.026], [8.636, 4.002, 6.909], [9.6, 0.937, 9.518], [2.201, 7.283, 11.458], [3.071, 0.876, 6.2], [10.462, 2.067, 8.668], [2.615, 8.28, 12.615], [0.198, 8.49, 14.164], [7.498, 6.687, 9.753], [4.095, 1.423, 12.973], [9.971, 5.734, 11.564], [9.843, 2.01, 11.885], [9.905, 9.716, 13.605], [6.514, 9.929, 11.602], [1.106, 8.886, 6.212], [9.619, 5.198, 10.072], [4.436, 5.568, 5.813], [0.708, 10.421, 5.751], [0.632, 2.985, 9.846], [4.964, 9.688, 5.812], [10.241, 6.297, 6.607], [1.336, 2.779, 5.709], [6.84, 9.424, 14.434], [4.452, 5.192, 11.349], [7.664, 0.517, 11.241], [3.624, 2.434, 11.791], [9.262, 0.702, 11.114], [3.079, 5.93, 11.734], [0.144, 4.409, 12.212], [2.011, 4.146, 6.341], [9.904, 9.962, 11.982], [1.316, 8.785, 7.838], [4.153, 4.334, 8.293], [2.029, 2.606, 11.974], [5.995, 3.208, 6.284], [0.04, 7.7, 5.829], [4.352, 5.691, 7.434], [0.612, 6.872, 11.609], [8.4, 9.794, 14.215], [7.597, 3.036, 6.178], [9.241, 5.176, 5.94], [2.992, 10.214, 9.388], [0.547, 3.019, 11.467], [7.2, 6.834, 11.336], [9.753, 3.099, 7.65], [7.069, 8.415, 11.561], [5.626, 4.54, 5.419], [3.855, 8.33, 7.733], [4.02, 8.399, 6.103], [4.667, 7.1, 5.367], [5.421, 1.825, 5.68], [1.115, 1.322, 7.859], [5.364, 10.141, 10.497], [2.792, 3.655, 7.694], [5.012, 0.698, 8.03], [2.661, 8.774, 8.755], [3.067, 4.83, 5.299], [4.462, 3.781, 12.137], [8.626, 5.834, 8.995], [0.453, 3.321, 15.218], [5.579, 5.716, 20.573], [2.135, 2.158, 24.252], [0.26, 8.11, 18.622], [3.944, 9.546, 20.155], [3.958, 0.185, 18.382], [7.384, 8.556, 23.825], [2.133, 5.97, 22.73], [0.384, 8.557, 23.828], [0.385, 3.305, 23.827], [7.385, 7.083, 22.437], [9.112, 0.471, 20.62], [0.384, 9.807, 22.243], [2.043, 3.14, 20.398], [0.385, 1.834, 22.437], [5.635, 7.411, 24.251], [0.385, 4.557, 22.244], [4.048, 3.996, 16.928], [9.132, 9.85, 24.198], [2.174, 8.488, 20.308], [2.079, 5.673, 20.492], [9.115, 8.448, 20.527], [9.133, 2.158, 24.251], [6.901, 5.093, 14.584], [3.885, 8.556, 23.828], [7.383, 1.833, 22.437], [4.415, 9.319, 16.798], [5.634, 5.969, 22.729], [7.447, 8.186, 18.632], [5.616, 3.242, 20.222], [4.032, 8.169, 18.556], [4.183, 6.202, 14.602], [2.134, 7.409, 24.253], [5.667, 8.39, 20.363], [5.633, 0.72, 22.726], [9.134, 7.409, 24.252], [5.595, 0.406, 20.591], [2.233, 0.482, 20.536], [3.882, 4.555, 22.246], [0.386, 9.505, 20.155], [7.384, 9.806, 22.241], [9.073, 7.077, 19.091], [3.882, 9.806, 22.244], [9.1, 4.476, 16.489], [2.132, 9.851, 24.201], [2.133, 0.72, 22.728], [0.384, 7.084, 22.438], [9.134, 0.721, 22.726], [5.634, 2.16, 24.252], [5.633, 4.601, 24.203], [0.178, 0.577, 14.276], [7.456, 5.718, 18.729], [7.384, 3.305, 23.828], [3.884, 1.833, 22.438], [0.359, 2.986, 18.484], [3.884, 7.082, 22.441], [7.382, 4.556, 22.244], [2.131, 4.6, 24.204], [7.363, 4.275, 20.1], [9.134, 5.97, 22.728], [7.37, 9.602, 20.158], [3.748, 3.271, 14.981], [6.457, 2.124, 14.501], [1.989, 1.69, 18.928], [3.842, 4.296, 20.18], [9.134, 4.599, 24.2], [9.12, 3.173, 20.36], [9.099, 1.683, 18.935], [5.634, 9.851, 24.2], [0.366, 4.293, 20.149], [5.751, 6.949, 18.89], [3.884, 3.305, 23.828], [3.973, 5.499, 18.518], [1.694, 1.338, 16.733], [5.682, 1.669, 18.768], [4.72, 1.792, 14.692], [7.211, 3.454, 16.156], [2.175, 7.035, 18.783], [5.577, 7.433, 16.747], [2.863, 8.444, 16.119], [0.291, 1.643, 15.732], [8.526, 6.265, 12.137], [0.322, 0.447, 18.767], [2.008, 7.57, 14.468], [5.82, 6.358, 15.194], [5.752, 4.97, 16.675], [9.278, 1.588, 16.646], [7.477, 0.436, 18.668], [9.246, 5.718, 20.598], [5.347, 2.391, 16.714], [2.099, 4.486, 16.835], [0.319, 4.878, 16.638], [6.619, 7.787, 14.309], [0.536, 6.233, 15.596], [3.93, 0.439, 15.515], [3.663, 2.886, 18.568], [0.201, 5.609, 18.394], [6.177, 9.842, 15.822]]}, "run_times": ["melt and quench of 2 cells with the learned potential PET-MAD, 64 runs (170 atoms): 2,215 to 4,688 s each on 4 vCPUs (AMD EPYC, Intel Xeon).", "r²SCAN relaxation in VASP, 128 runs (170 atoms): 1,305 to 7,396 s each on 16 vCPUs (AMD EPYC, Intel Xeon).", "HSE06 single point in VASP, 4 runs (170 atoms): 1,923 to 3,424 s each on 16 vCPUs (AMD EPYC, Intel Xeon)."]}